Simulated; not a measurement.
{"formula": "Cs3NpBr6", "space_group": "P2_1/c", "property": "magnetic ground state among collinear orders", "method": {"name": "r²SCAN+rVV10", "program": "dft", "known_error": "On compounds of Ce, Yb and the actinides in our tests, it told rightly whether a magnet has a net moment or is an antiferromagnet in 29 of 41, and gave moments to 30 of 43 that have no magnetic order."}, "notes": ["The moments are spins alone, and a site's is that within a sphere whose radius is about 0.4 of its atom's shortest bond.", "The values with spin–orbit coupling rest on a further run, with no atom moved and the spins started along c. All the others leave it out. A small change in an actinide's spin doesn't show that the coupling matters little.", "A partly filled 5f shell has several states in r²SCAN, and a calculation can end in one that is up to 0.1 eV per atom above the lowest, with another gap and another ranking of the magnetic orders.", "The moments on neptunium are the spins alone, without the orbital moment, which opposes the spin and is usually as large or larger. The real moments on neptunium, and their order, may be quite different, or they may vanish.", "r²SCAN puts the filled 5f levels of neptunium too high and the empty ones too low, so the real gap may be much wider than r²SCAN's, as it was by 1.5 to 2 eV in our tests of three dioxides.", "With spin–orbit coupling a gap in r²SCAN+rVV10 is usually too narrow, so it needn't be nearer the real one than the gap without."], "caution": "Some of these results are doubtful; see the notes after them.", "values": {"magnetic_order": "ferromagnetic", "kind_of_order_is_decided_in_this_method": false, "net_moment_μB_per_formula_unit": 4.0, "magnetisation_T": 0.11, "site_moments_μB": {"Np": 3.76}, "with_spin_orbit": {"sizes_of_spin_moments_μB": {"Np": 3.63}, "net_spin_moment_μB_per_formula_unit": 3.88}, "without_it_on_the_same_k_points": {"sizes_of_spin_moments_μB": {"Np": 3.76}, "net_spin_moment_μB_per_formula_unit": 4.0}, "list_of_orders": [{"order": "parallel spins", "energy_meV_per_magnetic_atom": 0}, {"order": "spins opposed in none of the Np–Np pairs at 8.04 Å and all at 8.32 Å", "energy_meV_per_magnetic_atom": 0.1}, {"order": "spins opposed in all of the Np–Np pairs at 8.04 Å and all at 8.32 Å", "energy_meV_per_magnetic_atom": 0.1}, {"order": "spins opposed in all of the Np–Np pairs at 8.04 Å and half at 8.32 Å", "energy_meV_per_magnetic_atom": 0.3}]}, "structure": {"cell": {"a": 8.035, "b": 9.145, "c": 14.655, "beta": 126.44}, "sites": [["Cs", "2a", 0, 0, 0], ["Cs", "4e", 0.2903, 0.0866, 0.7491], ["Np", "2d", 0.5, 0, 0.5], ["Br", "4e", 0.1418, 0.0573, 0.2717], ["Br", "4e", 0.2507, 0.6627, 0.0481], ["Br", "4e", 0.4202, 0.226, 0.0684]], "relaxed_in": "r²SCAN+rVV10", "starting_structure": "a calculated one from the Alexandria database"}, "ground_state": {"method": "r²SCAN+rVV10", "program": "dft", "energy_above_hull_meV_per_atom": 37}, "notes_on_the_results": {"notes": ["By their coarse meshes of k-points, the list's energies can be several meV off.", "Another structure of this formula, one built by analogy with a form of Cs₃LaBr₆, in space group P2_1/c too but with its atoms arranged differently, lies 32 meV per atom below the crystal.", "The magnetic order is undecided, since the lowest states are too close to rank with confidence. One of them has opposed spins and no net moment, and the values are for another. The spins lie 8.0 Å or more apart and hardly couple, so they would be paramagnetic at all but the lowest temperatures.", "This is the lowest state found from 11 collinear starts. The list's distances and energies, per Np, are from rougher runs with fewer k-points, on the structure relaxed from parallel spins. With the full k-points, and relaxed only where that promised a gain, the best other state lies within 0.1 meV per Np of it. The list leaves out further states, from +0.4 up."]}}